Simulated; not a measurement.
{"formula": "PdAuS2", "space_group": "R-3m", "property": "plasma frequency and Fermi velocity", "method": {"name": "r²SCAN", "program": "The DFT code and BoltzTraP2 26.3.1", "known_error": "In our tests on 28 metals, its plasma frequencies missed the measured ones by 13% in the median and were mostly too high, most of all in the magnets Fe and FeSn, at 1.7 and 2.6 times the measured."}, "notes": ["BoltzTraP2 interpolated the bands from 420 irreducible k-points. The sums over the Fermi surface are at 300 K, without spin–orbit coupling. The plasma frequency is Drude's, unscreened. All electrons are taken to have one mean free path λ, which isn't calculated. Correlations that make electrons heavier are left out.", "These are the figures of the magnetic order that is given, and can change much with that order."], "caution": "The crystal's structure or ground state is in some doubt; see the notes after the results.", "values": {"plasma_frequency_eV": 3.21, "rms_fermi_velocity_1e5_m_per_s": 3.75, "resistivity_times_mean_free_path_1e-16_ohm_m2": 20.1, "lowest_plasma_frequency_eV": 3.08, "highest_plasma_frequency_eV": 3.47, "resistivity_times_mean_free_path_along_best_axis_1e-16_ohm_m2": 16.7, "resistivity_times_mean_free_path_along_worst_axis_1e-16_ohm_m2": 22.3}, "structure": {"cell": {"a": 3.63, "c": 21.135}, "sites": [["Pd", "3a", 0, 0, 0], ["Au", "3b", 0, 0, 0.5], ["S", "6c", 0, 0, 0.392]], "relaxed_in": "r²SCAN", "starting_structure": "a calculated one from the Alexandria database"}, "ground_state": {"method": "r²SCAN", "program": "dft", "energy_above_hull_meV_per_atom": 93, "magnetic_order": "antiferromagnetic", "kind_of_order_is_decided_in_this_method": false}, "notes_on_the_results": {"notes": ["The plasma frequency is 3.08 eV in the ab plane and 3.47 along c, with a root mean square of 3.21. On their own k-mesh, these sums have 0.56 states per eV and atom at the Fermi level.", "The resistivity times λ is 22.3 × 10⁻¹⁶ Ω m² in the ab plane and 16.7 along c, with a harmonic mean of 20.1.", "The remaining notes are on the crystal's structure and ground state.", "The magnetic order is undecided, since the lowest states are too close to rank with confidence. Only some starts reach its moments, and DFT often gives such a metal moments that the real one lacks, so this one's may not be real."]}, "run_times": {"this_property": ["r²SCAN single point with band energies, 5 runs (8 atoms, 1,568 k-points, spin-polarised): from 18 s to 72 s (both of those: bands at 320 k-points) on 16 vCPUs, summing to 3.4 min.", "BoltzTraP2, band interpolation and Boltzmann transport, 3 runs (8 atoms, 8 bands): from 3 s (66 irreducible k-points) to 6 s (420 irreducible k-points) on 4 vCPUs, summing to 14 s.", "Together these used 55 vCPU-minutes."]}}